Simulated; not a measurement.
{"formula": "Li4BiNiO6", "space_group": "C2", "property": "effective masses", "method": {"name": "r²SCAN+U without spin–orbit coupling or phonons, as the bare bands' conductivity masses, averaged over each edge's carriers at 300 K", "program": "The DFT code and BoltzTraP2 26.3.1"}, "notes": ["A carrier's mass is the harmonic mean over directions.", "The distance to the next band is the least at one k-point, among the states within 0.1 eV of the edge.", "The masses are averaged over magnetic domains.", "Spin–orbit coupling on its heavy atoms can change the masses markedly.", "The moments are held in their order, which a real crystal may have lost at 300 K. Another order, even of nearly the same energy, can halve or double a heavy mass.", "These masses can depend strongly on the U, and with the same U two codes differed by a quarter in one of our tests. Real carriers in such a crystal may hop as small polarons, which are left out.", "The remaining notes are on the crystal's structure and ground state.", "In our tests on oxides, the gap in r²SCAN with a U missed measured ones by 0.5 eV on average, and was about as often too wide as too narrow.", "r²SCAN+U can choose the wrong magnetic order, or give one to a crystal that really has none."], "caution": "Some of these results are doubtful; see the notes after them.", "structure": {"cell": {"a": 5.133, "b": 9.134, "c": 5.103, "beta": 107.76}, "sites": [["Li", "2a", 0, 0, 0], ["Li", "2a", 0, 0.3136, 0], ["Li", "2a", 0, 0.6878, 0], ["Li", "2b", 0, 0.1636, 0.5], ["Bi", "2b", 0, 0.4997, 0.5], ["Ni", "2b", 0, 0.8293, 0.5], ["O", "4c", 0.2313, 0.8321, 0.277], ["O", "4c", 0.2328, 0.6664, 0.7418], ["O", "4c", 0.2428, 0.9802, 0.7416]], "relaxed_in": "r²SCAN+U (U = 2.4 eV on Ni)", "starting_structure": "a calculated one from the Open Quantum Materials Database"}, "values": {"electron_mass_mₑ": 4.4, "electron_masses_by_direction_mₑ": {"at 11° from a": 3.5, "at 11° from the normal to the ab plane": 4.6, "along b": 5.7}, "electron_density_of_states_mass_mₑ": 5.4, "effective_density_of_conduction_states_at_300_K_per_cm3": 3.2e+20, "distance_to_the_next_conduction_band_of_its_spin_eV": 1.29, "hole_mass_mₑ": 4.5, "hole_masses_by_direction_mₑ": {"along b": 3.3, "at 14° from [101]": 3.5, "at 13° from [10−1]": 12}, "hole_density_of_states_mass_mₑ": 4.4, "effective_density_of_valence_states_at_300_K_per_cm3": 2.3e+20, "distance_to_the_next_valence_band_of_its_spin_eV": 0.76}, "ground_state": {"method": "r²SCAN+U", "program": "dft", "energy_above_hull_meV_per_atom": 6, "magnetic_order": "antiferromagnetic", "kind_of_order_is_decided_in_this_method": false}, "notes_on_the_results": {"notes": ["The gap of these bands, 0.81 eV, is well under HSE06's, 2.25, but HSE06 can overstate the gaps of such compounds, so either may be the nearer.", "The magnetic cell is twice as large as the crystal's primitive cell. That folds the bands, so the next band can be the same one, brought from another wavevector.", "The remaining notes are on the crystal's structure and ground state.", "The magnetic order is undecided, since the lowest states are too close to rank with confidence.", "The gap depends on the order: in r²SCAN+U and on the same k-points, another state, with a net moment of 1.0 μB per formula unit, has a gap that is 0.26 eV narrower."], "on_the_method": {"known_error": "We have no test on magnets or on bands as narrow as its electrons' and holes', whose masses depend strongly on the functional and the U, and whose real carriers often hop as small polarons."}}, "run_times": {"this_property": ["r²SCAN+U single point with band energies, 5 runs (24 atoms, 160 k-points, spin-polarised): from 28 s (bands at 1 k-point) to 92 s (bands at 320 k-points) on 16 vCPUs, summing to 5.5 min.", "BoltzTraP2, band interpolation and Boltzmann transport (24 atoms, 4 bands, 397 irreducible k-points): 3 s on 4 vCPUs (AMD EPYC).", "Together these used 88 vCPU-minutes."]}}